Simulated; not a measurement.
{"formula": "Nb2SeS3", "space_group": "P3m1", "property": "relaxed structure and formation energy", "method": {"name": "r²SCAN+rVV10", "program": "dft", "known_error": "On layered crystals in our tests, it missed measured formation enthalpies by 0.08 eV per atom and volumes by 1.9% on average. Its competing phases and elements may have used any of our builds. Put on one zero, their energies agreed within 0.13 meV per atom in nine of ten, but about one magnetic run in fifty ended in another state."}, "notes": ["A learned potential took the relaxation's first steps, and DFT finished it. No distortion of lower symmetry was looked for, except any that an order of spins or orbitals brings, so the crystal may be unstable against one.", "The hull is built from a list of measured and predicted phases of these elements, in the same method. Most of those were relaxed by a learned potential and then loosely by DFT, which in a few left the potential's cell as it was.", "In our tests the cohesive energies of 22 transition metals missed by 0.4 eV per atom on average, and a compound carries its elements' errors in proportion.", "The states at the Fermi level are averaged over about 0.1 eV.", "A label such as Nb1 counts that element's sites, in the structure's order.", "The formation energy is relative to bcc Nb, trigonal Se and orthorhombic S₈.", "Our list of phases has no other structure of this formula, so none was compared.", "r²SCAN+rVV10 can give a metal moments that are too large, or that the real one lacks, and can choose the wrong order."], "caution": "Some of these results are doubtful; see the notes after them.", "values": {"formation_energy_eV_per_atom": -1.169, "energy_above_hull_meV_per_atom": 11, "cohesive_energy_eV_per_atom": 5.41, "band_gap_eV": 0.0, "states_at_fermi_level_per_eV_per_atom": 0.44, "unenhanced_sommerfeld_coefficient_mJ_per_K2_per_mol_of_atoms": 1.04, "density_g_per_cm3": 4.94, "volume_Å3_per_atom": 20.23, "magnetic_order": "ferromagnetic", "kind_of_order_is_decided_in_this_method": false, "net_moment_μB_per_formula_unit": 1.63, "dimensions_of_bonding": 2, "is_polar": true, "nearest_neighbours_Å": {"Nb–S": 2.47, "Nb–Se": 2.6}, "neighbours": {"Nb1": "6 S at 2.49 Å and 6 Nb at 3.38 Å [NbS₆ trigonal prism]", "Nb2": "3 S at 2.47 Å, 3 Se at 2.60 Å and 6 Nb at 3.38 Å [NbS₃Se₃ trigonal prism]", "Se": "3 Nb at 2.60 Å", "S1": "3 Nb at 2.47 Å", "S2": "3 Nb at 2.49 Å", "S3": "3 Nb at 2.49 Å"}, "lowest_mixture_of_other_formulas": [{"formula": "Nb25S48", "space_group": "Cm", "share_of_atoms": 0.427, "formation_energy_eV_per_atom": -1.252, "structure_is_from": "the Materials Project"}, {"formula": "Nb3S5", "space_group": "P1", "share_of_atoms": 0.351, "formation_energy_eV_per_atom": -1.335, "structure_is_from": "the Materials Project"}, {"formula": "NbSe3", "space_group": "P2_1/m", "share_of_atoms": 0.222, "formation_energy_eV_per_atom": -0.801, "structure_is_from": "the Materials Project"}], "energy_above_that_mixture_meV_per_atom": 11}, "structure": {"cell": {"a": 3.377, "c": 12.295}, "sites": [["Nb", "1a", 0, 0, 0], ["Nb", "1a", 0, 0, 0.4853], ["Se", "1b", "1/3", "2/3", 0.6258], ["S", "1b", "1/3", "2/3", 0.3621], ["S", "1c", "2/3", "1/3", 0.1257], ["S", "1c", "2/3", "1/3", 0.8741]], "relaxed_in": "r²SCAN+rVV10", "before_relaxation": {"source": "a calculated one from the Open Quantum Materials Database", "space_group": "P3m1", "cell": {"a": 3.378, "c": 12.465}, "sites": [["Nb", "1a", 0, 0, 0], ["Nb", "1a", 0, 0, 0.4936], ["Se", "1b", "1/3", "2/3", 0.6341], ["S", "1b", "1/3", "2/3", 0.3708], ["S", "1c", "2/3", "1/3", 0.1252], ["S", "1c", "2/3", "1/3", 0.8752]]}}, "notes_on_the_results": {"notes": ["Another state ties with parallel spins, which are shown by convention.", "Through its 6 S, Nb1 shares edges with 6 Nb. Through its 3 Se and 3 S, Nb2 shares edges with 6 Nb.", "The strongest bonds, judged by their lengths, form layers, and the shortest contact between those is S–S at 3.50 Å.", "The magnetic order is undecided, since the lowest states are too close to rank with confidence."]}, "run_times": {"relaxation_and_ground_state": ["The learned potential PET-MAD, first guess at the structure, which DFT may not use (6 atoms): 16 s on 4 vCPUs (AMD EPYC).", "r²SCAN+rVV10 single point, 5 runs (6 atoms): from 9 s (98 k-points, spin-polarised) to 18 s (576 k-points, spin-polarised, light settings) on 4 vCPUs (AMD EPYC), summing to 70 s.", "r²SCAN+rVV10 single point, 9 runs (spin-polarised, light settings): from 8 s (12 atoms, 225 k-points) to 67 s (24 atoms, 144 k-points) on 16 vCPUs (AMD EPYC), summing to 3.7 min.", "r²SCAN+rVV10 relaxation, 6 runs (spin-polarised): from 16 s (6 atoms, 363 k-points, 8 steps) to 99 s (24 atoms, 96 k-points, 7 steps) on 16 vCPUs (AMD EPYC), summing to 4.1 min.", "r²SCAN+rVV10 single point with band energies, 2 runs (6 atoms, 1,024 k-points, spin-polarised): 13 s (bands at 41 k-points) and 16 s (bands at 246 k-points) on 16 vCPUs (AMD EPYC).", "Together these used 2.3 vCPU-hours."]}}